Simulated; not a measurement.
{"formula": "Tl2NbOCl5", "space_group": "I4mm", "property": "relaxed structure and formation energy", "method": {"name": "r²SCAN+rVV10", "program": "our DFT code"}, "notes": ["A learned potential took the relaxation's first steps, and DFT finished it. No distortion of lower symmetry was looked for, except any that an order of spins or orbitals brings, so the crystal may be unstable against one.", "The values with spin–orbit coupling rest on a further run, with no atom moved. All the others leave it out. In our tests on six compounds, our DFT code and VASP differed by 0.01 eV per atom on average in the coupling's effect on the formation energy.", "The hull is built from a list of measured and predicted phases of these elements, in the same method. Most of those were relaxed by a learned potential and then loosely by DFT, which in a few left the potential's cell as it was.", "In our tests the cohesive energies of 22 transition metals missed by 0.4 eV per atom on average, and a compound carries its elements' errors in proportion.", "Without spin–orbit coupling, which lowers free atoms of Tl, Pb, Bi and Po, the cohesive energy is too high.", "A label such as Cl1 counts that element's sites, in the structure's order.", "The formation energy is relative to hcp Tl, bcc Nb, O₂ molecules and Cl₂ molecules.", "Our list of phases has no other structure of this formula, so none was compared.", "The gap of a halide in r²SCAN+rVV10 is typically 25 to 35% too narrow, by our tests."], "values": {"formation_energy_eV_per_atom": -1.634, "energy_above_hull_meV_per_atom": 29, "cohesive_energy_eV_per_atom": 3.96, "band_gap_eV": 2.16, "gap_is_direct": false, "least_direct_gap_eV": 2.27, "density_g_per_cm3": 5.07, "volume_Å3_per_atom": 25.29, "magnetic_order": "none", "formation_energy_with_spin_orbit_eV_per_atom": -1.591, "band_gap_with_spin_orbit_eV": 2.15, "least_direct_gap_with_spin_orbit_eV": 2.24, "dimensions_of_bonding": 3, "is_polar": true, "nearest_neighbours_Å": {"Nb–O": 1.72, "Nb–Cl": 2.41, "Tl–Cl": 3.39}, "neighbours": {"Tl": "10 Cl (4 at 3.39, 2 at 3.40 and 4 at 3.50 Å)", "Nb": "1 O at 1.72 Å and 5 Cl (4 at 2.41 and 1 at 2.63 Å) [NbOCl₅ octahedron, uneven bonds, angles 84 to 96°]", "O": "1 Nb at 1.72 Å", "Cl1": "1 Nb at 2.63 Å and 4 Tl at 3.40 Å", "Cl2": "1 Nb at 2.41 Å and 4 Tl (2 at 3.39 and 2 at 3.50 Å)"}, "shortest_distances_of_other_pairs_Å": {"Tl–O": 3.44}, "lowest_mixture_of_other_formulas": [{"formula": "TlNbOCl4", "space_group": "Pbca", "share_of_atoms": 0.778, "formation_energy_eV_per_atom": -1.792, "structure_is_from": "the Materials Project"}, {"formula": "TlCl", "space_group": "Pm-3m", "share_of_atoms": 0.222, "formation_energy_eV_per_atom": -1.214, "structure_is_from": "the Materials Project"}], "energy_above_that_mixture_meV_per_atom": 29}, "structure": {"cell": {"a": 6.793, "c": 9.865}, "sites": [["Tl", "4b", 0, 0.5, 0], ["Nb", "2a", 0, 0, 0.2311], ["O", "2a", 0, 0, 0.0565], ["Cl", "2a", 0, 0, 0.498], ["Cl", "8c", 0.2494, 0.2494, 0.2578]], "relaxed_in": "r²SCAN+rVV10", "before_relaxation": {"source": "a calculated one from the Alexandria database", "space_group": "I4mm", "cell": {"a": 6.982, "c": 10.48}, "sites": [["Tl", "4b", 0, 0.5, 0], ["Nb", "2a", 0, 0, 0.2461], ["O", "2a", 0, 0, 0.0783], ["Cl", "2a", 0, 0, 0.5026], ["Cl", "8c", 0.2448, 0.2448, 0.2713]]}}, "notes_on_the_results": {"notes": ["Through its 10 Cl, Tl shares faces with 6 Tl and 2 Nb, edges with 2 Nb, and corners with 10 Tl. Through its 1 O and 5 Cl, Nb shares faces with 4 Tl, and edges with 4 Tl.", "No moments survive from a start with parallel spins.", "The band gap is indirect, from the zone-boundary point k = (0.5, 0.5, 0) to Γ. The least direct gap lies at Γ. Here k is in the reciprocal axes of the conventional cell."], "on_the_method": {"known_error": "On compounds with a large volume per atom in our tests, it missed measured formation enthalpies by 0.06 eV per atom and volumes by 1.7% on average. Its competing phases and elements may have used any of our builds. Put on one zero, their energies agreed within 0.13 meV per atom in nine of ten, but about one magnetic run in fifty ended in another state."}}, "run_times": {"relaxation_and_ground_state": ["The learned potential PET-MAD, first guess at the structure, which DFT may not use (9 atoms): 11 s on 4 vCPUs (AMD EPYC).", "Our DFT code, r²SCAN+rVV10 single point, 2 runs (9 atoms): 8 s (3×3×3 k-mesh) and 16 s (75 k-points, spin-polarised) on 4 vCPUs (Intel Xeon).", "Our DFT code, r²SCAN+rVV10 relaxation (9 atoms, 75 k-points, 7 steps): 21 s on 4 vCPUs (Intel Xeon).", "Our DFT code, r²SCAN+rVV10 relaxation (9 atoms, 200 k-points, 2 steps): 8 s on 16 vCPUs (Intel Xeon).", "Our DFT code, r²SCAN+rVV10 single point with band energies, 2 runs (9 atoms, 75 k-points): 10 s (bands at 7 k-points) and 14 s (bands at 35 k-points) on 4 vCPUs (Intel Xeon).", "Our DFT code, r²SCAN+rVV10+SOC single point with band energies (9 atoms, 3×3×3 k-mesh, bands at 9 k-points): 4 s on 16 vCPUs (AMD EPYC).", "Together these used 8.5 vCPU-minutes."]}}